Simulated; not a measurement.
{"material": "amorphous B₅₀Y₃₂Al₁₈ oxide", "nominal_atomic_percent": {"Al": 7.2, "B": 20.0, "O": 60.0, "Y": 12.8}, "how_its_cells_were_made": "The learned potential PET-MAD-S 1.6 cooled 6 melts of about 100 atoms (starting temperature 3300 to 4100 K) at 91 to 110 K/ps, with its pressure corrected to DFT's, to 45% of their starting temperature, and then to 300 K in a few ps. VASP, in r²SCAN+rVV10 without spin, then relaxed each glass's atoms and volume at 0 K. Springs kept the hot anions from pairing. So fast a quench leaves more disorder than a real glass has, and the composition may really crystallise or unmix.", "cell": "Number 5 of 6. One cell's values scatter about the glass's.", "atoms_in_the_cell": {"Al": 7, "B": 20, "O": 60, "Y": 13}, "structure": {"method": "A learned potential's quench, last relaxed in r²SCAN+rVV10 by our DFT code.", "cubic_cell_side_angstrom": 10.8, "positions_angstrom": {"Al": [[8.81, 10.09, 7.68], [3.06, 4.47, 6.77], [7.5, 7.52, 6.77], [2.97, 7.24, 8.56], [4.15, 10.18, 1.38], [9.5, 8.49, 4.78], [1.35, 0.46, 2.16]], "B": [[7.03, 9.63, 5.43], [1.74, 8.38, 5.13], [9.25, 9.49, 10.32], [3.19, 0.57, 9.92], [9.86, 10.29, 2.74], [7.34, 4.89, 9.17], [4.46, 1.83, 7.08], [1.57, 4.26, 4.39], [6.33, 2.81, 3.91], [7.68, 8.5, 1.11], [1.04, 5.12, 8.25], [2.58, 7.11, 0.64], [3.35, 4.9, 1.43], [5.55, 8.13, 2.43], [6.58, 1.11, 8.26], [5.06, 6.36, 6.93], [0.87, 1.54, 4.52], [9.98, 4.56, 0.91], [9.73, 1.54, 6.26], [6.36, 2.86, 10.0]], "O": [[0.85, 3.88, 8.68], [10.11, 8.43, 10.56], [0.44, 8.76, 5.57], [7.45, 2.4, 3.19], [10.23, 7.2, 3.77], [4.27, 5.57, 6.06], [6.41, 3.95, 4.65], [3.61, 1.75, 10.4], [8.93, 4.69, 1.84], [0.35, 9.87, 2.62], [4.63, 4.76, 1.97], [8.85, 7.06, 5.77], [1.04, 0.7, 0.5], [5.8, 6.9, 2.91], [1.91, 8.61, 8.29], [3.81, 3.0, 7.19], [3.46, 10.14, 10.55], [2.75, 9.29, 5.26], [10.53, 3.32, 0.86], [7.26, 0.05, 7.9], [10.16, 0.44, 6.99], [3.22, 6.95, 10.28], [3.08, 0.35, 2.45], [9.64, 10.32, 9.34], [10.4, 1.81, 5.03], [6.41, 6.1, 6.91], [1.9, 1.05, 5.19], [6.51, 8.87, 1.75], [8.15, 9.6, 0.37], [8.22, 7.3, 1.24], [10.44, 5.67, 0.25], [5.16, 2.07, 3.77], [8.43, 9.71, 5.77], [3.95, 0.63, 6.72], [2.74, 4.28, 3.72], [7.35, 5.73, 10.21], [8.41, 8.29, 8.12], [8.93, 9.42, 3.26], [6.42, 3.85, 8.99], [1.7, 8.1, 0.91], [8.31, 4.97, 8.22], [2.4, 5.57, 8.05], [0.29, 4.43, 3.91], [5.47, 0.49, 1.44], [4.51, 7.24, 7.77], [2.19, 0.58, 8.94], [0.1, 6.05, 7.87], [0.94, 1.83, 3.17], [4.34, 8.76, 2.48], [2.75, 3.89, 0.81], [6.4, 10.47, 4.55], [6.36, 8.57, 5.94], [2.76, 6.17, 1.68], [8.71, 2.37, 6.53], [6.26, 3.25, 0.48], [9.42, 0.71, 2.32], [2.0, 7.08, 4.77], [1.61, 4.35, 5.8], [5.87, 1.88, 7.3], [6.53, 1.57, 9.57]], "Y": [[1.72, 10.47, 6.93], [7.1, 3.78, 6.69], [0.03, 6.09, 5.52], [9.35, 6.63, 9.3], [7.24, 0.25, 2.58], [10.52, 7.35, 1.76], [9.71, 2.87, 2.96], [4.1, 0.15, 4.56], [3.86, 6.11, 3.87], [1.43, 2.66, 10.32], [4.44, 2.44, 1.6], [6.87, 5.34, 1.52], [1.2, 9.62, 10.13]]}}, "density": {"method": "The volume that VASP's r²SCAN+rVV10 gave after the learned potential's quench.", "known_error": "It was 4% from the measured density (root mean square) in 45 oxide glasses and dense films.", "g_per_cm3": 3.32}, "thermal_conductivity": {"method": "Calculated by the harmonic theory of Allen and Feldman, in r²SCAN+rVV10 without spin, by our plane-wave PAW DFT code. That relaxed the cell's atoms again at its volume, to 0.003 eV/Å, and found its force constants by perturbation theory, at 500 eV and Γ. They were interpolated to 4×4×4 wavevectors, with the long-ranged forces of the Born charges. A mode's diffusivity sums its couplings to the others by the heat flux, and we gave that sum's delta function a Gaussian's standard deviation of 1.4 meV, which is four spacings of the lower half of the modes. The modes have Bose–Einstein statistics, and the structure is frozen at every temperature. Anharmonicity, the long free paths of sound waves, any electrons' heat and a film's interfaces are left out.", "known_error": "It usually reads low, and it failed its check on films. For about 55 bulk oxide glasses at room temperature, it gave a median 0.8 of the measured value, and 0.65 to 1.1 for eight in ten. About a quarter of those were measured as diffusivities, which we multiplied by our own heat capacities. For 19 oxide and nitride films the median was 0.8 too, but that range was 0.5 to 1.6, and it predicted the changes between one laboratory's films no better than assuming none. In–Zn and In–Ga–Zn oxides read 0.45 to 0.75, and no oxide of Hf or Zr could be checked. Other temperatures are nearly unchecked, and the cold values can be much lower still, as Si₃N₄'s was at 100 K.", "at_300_k_w_per_m_k": 0.619, "along_x_y_and_z_at_300_k_w_per_m_k": [0.668, 0.626, 0.563], "by_temperature_w_per_m_k": {"100 K": 0.353, "150 K": 0.465, "200 K": 0.535, "250 K": 0.584, "300 K": 0.619, "400 K": 0.667, "500 K": 0.699, "600 K": 0.72}}, "dielectric_response": {"method": "Perturbation theory in r²SCAN+rVV10 by our DFT code, on a shifted 2×2×2 mesh, with the ions' part from the harmonic modes at Γ. One soft mode can dominate that part in a cell.", "known_error": "These weren't themselves checked against measurements. In 356 oxide cells both constants were a median 2% above those of a method in VASP, whose static constant erred by about 25% against measured oxides. That one was 1.6 to 1.8 times too high for five of nine films with much La or Zr, and only 0.4 to 0.6 of the four highest measured constants, those of Nb₂O₅, SrTa₂O₆, LaLuO₃ and a bismuth borate.", "electronic_dielectric_constant": 2.83, "static_dielectric_constant": 8.12, "mean_born_charges_e": {"Al": 2.78, "B": 2.15, "O": -1.83, "Y": 3.64}}, "run_times": ["r²SCAN+rVV10 relaxation, perturbation theory with a field and Allen–Feldman sums in our DFT code (100 atoms): 491 s on 16 vCPUs (AMD EPYC)."]}